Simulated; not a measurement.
{"formula": "As2Te3", "space_group": "P2_1/m", "property": "relaxed structure and formation energy", "method": {"name": "r²SCAN+rVV10", "program": "dft", "known_error": "On layered crystals in our tests, it missed measured formation enthalpies by 0.08 eV per atom and volumes by 1.9% on average. Its competing phases and elements may have used one too. Put on one zero, their energies agreed within 0.13 meV per atom in nine of ten, but about one magnetic run in fifty ended in another state."}, "notes": ["The values with spin–orbit coupling rest on a further run, with no atom moved. All the others leave it out.", "The hull is built from a list of measured and predicted phases of these elements, in the same method. Most of those were relaxed by a learned potential and then loosely by DFT, which in a few left the potential's cell as it was.", "A label such as As1 counts that element's sites, in the structure's order.", "The formation energy is relative to grey As and trigonal Te.", "A real form can lie above another if it is made at high pressure or temperature. DFT can also misrank two forms, as r²SCAN puts rutile above anatase, and hcp Co above bcc.", "With spin–orbit coupling a gap in r²SCAN+rVV10 is usually too narrow, so it needn't be nearer the real one than the gap without."], "caution": "Some of these results are doubtful; see the notes after them.", "structure": {"cell": {"a": 7.008, "b": 16.234, "c": 10.328, "beta": 103.06}, "sites": [["As", "2e", 0.386, 0.25, 0.2093], ["As", "2e", 0.6016, 0.25, 0.8171], ["As", "4f", 0.1007, 0.1293, 0.821], ["As", "4f", 0.1053, 0.6209, 0.8076], ["As", "4f", 0.4005, 0.5091, 0.177], ["Te", "2a", 0, 0, 0], ["Te", "2e", 0.208, 0.25, 0.6577], ["Te", "2e", 0.7707, 0.25, 0.3475], ["Te", "2e", 0.9923, 0.25, 0.9927], ["Te", "4f", 0.2181, 0.0007, 0.6581], ["Te", "4f", 0.2716, 0.1243, 0.3479], ["Te", "4f", 0.2895, 0.6249, 0.342], ["Te", "4f", 0.4941, 0.1256, 0.993]], "relaxed_in": "r²SCAN+rVV10", "before_relaxation": {"source": "a calculated one from the Materials Project", "space_group": "P2_1/m", "cell": {"a": 7.067, "b": 16.353, "c": 10.797, "beta": 102.22}, "sites": [["As", "2e", 0.3801, 0.25, 0.2027], ["As", "2e", 0.6029, 0.25, 0.8222], ["As", "4f", 0.1031, 0.1291, 0.8275], ["As", "4f", 0.1107, 0.6213, 0.8167], ["As", "4f", 0.397, 0.5086, 0.1703], ["Te", "2a", 0, 0, 0], ["Te", "2e", 0.214, 0.25, 0.6694], ["Te", "2e", 0.7633, 0.25, 0.3338], ["Te", "2e", 0.9898, 0.25, 0.9938], ["Te", "4f", 0.226, 0.0014, 0.6715], ["Te", "4f", 0.2621, 0.1232, 0.3358], ["Te", "4f", 0.2818, 0.6249, 0.3296], ["Te", "4f", 0.4929, 0.1256, 0.9942]]}}, "values": {"formation_energy_eV_per_atom": 0.009, "energy_above_hull_meV_per_atom": 16, "cohesive_energy_eV_per_atom": 2.72, "band_gap_eV": 0.4, "gap_is_direct": false, "least_direct_gap_eV": 0.42, "density_g_per_cm3": 6.18, "volume_Å3_per_atom": 28.62, "magnetic_order": "none", "formation_energy_with_spin_orbit_eV_per_atom": 0.012, "band_gap_with_spin_orbit_eV": 0.28, "least_direct_gap_with_spin_orbit_eV": 0.32, "dimensions_of_bonding": 2, "is_polar": false, "nearest_neighbours_Å": {"As–Te": 2.72}, "neighbours": {"As1": "6 Te (3 at 2.72 to 2.75 and 3 at 3.13 to 3.23 Å)", "As2 and As3": "6 Te at 2.80 to 2.99 Å", "As4 and As5": "6 Te at 2.73 to 3.12 Å", "Te1, Te4 and Te8": "6 As at 2.79 to 3.23 Å", "Te2, Te3, Te5 and Te6": "3 As at 2.72 to 3.06 Å", "Te7": "3 As (1 at 2.76, 1 at 2.82 and 1 at 2.87 Å)"}, "lowest_mixture_of_other_formulas": [{"formula": "Te", "share_of_atoms": 0.6}, {"formula": "As", "share_of_atoms": 0.4}], "energy_above_that_mixture_meV_per_atom": 9}, "measured": ["Measured on As2Te3 (monoclinic, C2/m): band gap 1.0 eV (0 K).", "Measured on As2Te3 (C2/m): band gap 1.0 eV (298 K).", "Measured on As2Te3 (C2/m): cohesive energy 2.64 eV per atom (heats of formation).", "Measured on As2Te3 (monoclinic, C2/m): density 6.25 g/cm³.", "Measured on As2Te3 (monoclinic, C2/m): density 6 g/cm³ (single crystal, 293 K).", "Measured on As2Te3 (C2/m): density 6 g/cm³ (300 K).", "Measured on As2Te3 (C2/m): formation enthalpy -9 kcal/mol (298 K).", "Measured on As2Te3 (monoclinic, C2/m): formation enthalpy -37.7 kJ/mol, or -0.0781 eV/atom (298.15 K).", "Measured on As2Te3 (amorphous): optical gap 0.83 eV (298 K, Tauc gap).", "Measured on As2Te3 (amorphous): optical gap 0.83 eV (300 K, liquid quenched).", "Measured on Te3As2 (C2/m): volume 28.47 Å³/atom (diffraction).", "Measured on Te3As2 (C2/m): volume 28.45 Å³/atom (diffraction)."], "notes_on_the_results": {"notes": ["DFT reaches this structure both by itself and after a learned potential has taken the relaxation's first steps. No distortion of lower symmetry was looked for, except any that an order of spins or orbitals brings, so the crystal may be unstable against one.", "With a gap as narrow as this crystal's, r²SCAN+rVV10 can put the wrong valley lowest, as it does in Ge.", "Through its 3 to 6 As, each Te shares edges with 3 to 12 Te, and corners with 6 to 9 Te (Te–As–Te 88 to 178°).", "The strongest bonds, judged by their lengths, form layers, and the shortest contact between those is Te–Te at 3.87 Å.", "The crystal lies 16 meV per atom above another structure of this formula, a measured one (COD 9017478) in space group C2/m, whose strongest bonds, judged by their lengths, form chains. That structure has a formation energy of −0.007 eV per atom and 29.4 Å³ per atom, and is listed with 10 atoms in its primitive cell. On its own mesh of k-points, that structure's gap is 0.6 eV in r²SCAN+rVV10 (a full calculation, which looks between those k-points, may find it up to 1 eV narrower, or closed).", "The relaxed crystal is itself among the listed phases, one from the Materials Project, and the Materials Project or the COD lists a sample in its space group.", "No moments survive from a start with parallel spins.", "The band gap is indirect, from a point near k = (0.14, 0.41, −0.48) to a point near k = (0.1, 0.37, −0.41). At their nearest, the two edges' k-points lie 0.05 Å⁻¹ apart. The least direct gap lies at a point near k = (0.11, 0.39, −0.43). Here k is in the reciprocal axes of the conventional cell.", "Spin–orbit coupling changes the gap by at most a third, and on average narrows the direct gaps by under a third of the least one, so the bands are taken not to be inverted by it. Its band edges weren't searched for again with spin–orbit coupling, so its gap with that may be too wide.", "In r²SCAN+rVV10, a gap as narrow as this crystal's is often half the real one, or less."]}, "run_times": {"relaxation_and_ground_state": ["The learned potential PET-MAD, first guess at the structure, which DFT may not use (40 atoms): 16 s on 4 vCPUs (AMD EPYC).", "r²SCAN+rVV10 single point, 3 runs (40 atoms, 12 k-points): from 17 s to 34 s (spin-polarised) on 16 vCPUs (AMD EPYC), summing to 83 s.", "r²SCAN+rVV10 relaxation, 5 runs (40 atoms): from 42 s (12 k-points, 6 steps) to 2.2 min (24 k-points, 14 steps) on 16 vCPUs, summing to 5.9 min.", "r²SCAN+rVV10 single point with band energies, 4 runs (40 atoms, 24 k-points): from 41 s (bands at 34 k-points) to 1.9 min (bands at 75 k-points) on 16 vCPUs, summing to 6.1 min.", "r²SCAN+rVV10+SOC single point with band energies (40 atoms, 12 k-points, bands at 14 k-points): 2.1 min on 16 vCPUs (Intel Xeon).", "Together these used 4.2 vCPU-hours."]}}